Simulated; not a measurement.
{"formula": "LiFePO4", "space_group": "Pnma", "property": "the electronic and static permittivities, Born charges and optical vibrations at Γ", "method": {"name": "the dielectric response, starting from the crystal as relaxed in revPBE", "program": "our DFT code", "run_in": "revPBE", "as_run": ["Our DFT code calculated the response to a field and the vibrations at Γ by perturbation theory in revPBE, for the relaxed crystal, in its magnetic order."], "by_quantity": ["birefringence: revPBE, of the electrons alone, at long wavelengths; in size", "refractive index: revPBE, of the electrons alone, at long wavelengths"], "in_general": "Perturbation theory gives the electronic permittivity and, except in most magnets, the Born charges. Where it can't take the ground state's functional, another stands in. Harmonic vibrations give the ions' part. Against measurements, r²SCAN's electronic permittivity was typically 5% off (HSE06's 2%), at worst 31% high or 66% low, and the top frequency 3%. Across 120 crystals, r²SCAN's static permittivity was typically 4% off below 20, and 21% above. Our DFT code gives the electrons' response and force constants. A repeat uses VASP. Our own scripts take slopes where runs give only forces or Berry phases, impose symmetry and sum rules, find the modes, and apply Gonze and Lee's formulas.", "caveats": ["In our tests r²SCAN's ε∞ was 7% above measurement in GaAs, but 29% in Cu₂O, whose band edge has d states."]}, "notes": ["Our DFT code calculated the response to a field and the vibrations at Γ by perturbation theory in revPBE, for the relaxed crystal, in its magnetic order."], "caution": "Some of these results are doubtful; see the notes after them.", "structure": {"cell": {"a": 10.558, "b": 6.098, "c": 4.79}, "sites": [["Li", "4a", 0, 0, 0], ["Fe", "4c", 0.2162, 0.25, 0.478], ["P", "4c", 0.4036, 0.25, 0.9227], ["O", "4c", 0.0399, 0.25, 0.7051], ["O", "4c", 0.4031, 0.25, 0.2447], ["O", "8d", 0.1674, 0.5462, 0.2915]], "relaxed_in": "revPBE", "starting_structure": "a measured one from the Crystallography Open Database"}, "values": {"electronic_permittivity": 3.6, "static_permittivity": 11.2, "refractive_index": 1.896, "birefringence": 0.097, "lowest_optical_vibration_at_Γ_in_cm⁻¹": 51, "highest_vibration_at_Γ_without_the_longitudinal_shift_in_cm⁻¹": 1054, "highest_vibration_at_Γ_with_the_longitudinal_shift_in_cm⁻¹": 1092}, "notes_on_the_results": {"notes": ["Electronic permittivity ε∞, with the ions held: 3.59 along a, 3.78 along b and 3.41 along c, with a mean of 3.60. Well below the gap and above the vibrations, the mean gives a refractive index of 1.896, and the birefringence is 0.097. In revPBE, whose gaps are usually too narrow, the least direct gap is only 0.59 eV, so the index and the figures that follow from it may be too large. In our tests r²SCAN's ε∞ was 7% above measurement in GaAs, but 29% in Cu₂O, whose band edge has d states.", "Born charges in e, as means over directions: Li +1.15 (principal values +0.86, +1.19 and +1.39), Fe +2.47 (principal values +2.09, +2.53 and +2.79), P +3.49, O1 −1.74 (principal values −2.56, −1.38 and −1.28), O2 −1.65 (principal values −2.43, −1.35 and −1.18), O3 −1.85 (principal values −2.72, −1.70 and −1.14).", "Static permittivity, with the ions free and the cell held: 12.6 along a, 11.0 along b and 9.91 along c, with a mean of 11.2. Of the 7.59 that the ions add to the mean, 2.24 comes from the vibration at 184 cm⁻¹ (kinetic energy 41% Li, 28% O and 23% Fe), 0.75 from that at 163 cm⁻¹ (81% Li and 15% O) and 0.65 from that at 312 cm⁻¹ (54% Li and 42% O). The lowest vibration that adds 0.1 or more is at 151 cm⁻¹ (68% Li and 31% O), and adds 0.14. The polar vibrations' mean frequency, weighted by what each adds and taken over inverse squares, is 214 cm⁻¹.", "Optical vibrations at Γ, without the longitudinal shift, run from 51 to 1054 cm⁻¹, and number 81. The lowest one's kinetic energy is 48% O, 21% P, 21% Fe and 11% Li, and the highest one's 55% O and 43% P. With the field that a long polar wave brings, the highest frequency in any direction is 1092 cm⁻¹."], "on_the_method": {"caveats": ["In revPBE, whose gaps are usually too narrow, the least direct gap is only 0.59 eV, so the index and the figures that follow from it may be too large."]}}, "run_times": {"this_calculation": ["Our DFT code, revPBE DFPT Γ-point phonons, permittivity and Born charges with their ground state (28 atoms, 120 k-points, 480-point k-mesh for the field's response in a reduced basis, spin-polarised): 50 min on 16 vCPUs (AMD EPYC)."]}}